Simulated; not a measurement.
{"reaction": "Si(OiPr)4 + HF → SiF(OiPr)3 + iPrOH", "what": "Exchange of OiPr in tetraisopropoxysilane with HF, in the gas", "ligands": {"OiPr": "isopropoxo"}, "about": "Each species is calculated as one uncharged molecule in vacuum, in its lowest form found, whatever its form in a real solid, liquid or vapour. Molecules are chosen to fill series, and some have never been made.", "series": ["Exchange of OiPr in M(OiPr)4 with HF, in the gas", "Exchange of X in SiX4 with HF, in the gas", "Exchange of OiPr in Si(OiPr)4 with a co-reactant, in the gas"], "method": {"program": "The DFT code, in Gaussian basis sets, with all electrons and scalar relativity (X2C).", "structures": "Shapes, conformers and spins were searched with the learned potential OrbMol-v2. The lowest few of each spin were then relaxed in PBE0-D3(BJ), which also gave the harmonic vibrations. That used x2c-TZVPPall on C and H, and the energies' basis on other atoms.", "energies": "Single points on those structures, each with a search for lower electronic states, in x2c-TZVPPall (quadruple zeta from K on) with added diffuse functions, and with no counterpoise correction. Open shells are unrestricted, and so is a singlet where that lowers it. Each species has the spin that is lowest in ωB97M-V, which is the main method. ωB97M(2) is a double hybrid.", "CCSD(T)": "On restricted Hartree–Fock orbitals, in x2c-TZVPPall, plus MP2's change on going to x2c-QZVPPall with added diffuse functions. Hf to Hg instead have cc-pwCVTZ-PP and cc-pwCVQZ-PP, with core potentials. The valence is correlated, with any shells just under it, and the rest is frozen. It isn't extrapolated to a complete basis.", "thermal_terms": "An ideal gas at 1 bar, of rigid rotors with PBE0-D3(BJ)'s unscaled harmonic vibrations. The entropy of modes under about 100 cm⁻¹ is damped by Grimme's formula. Only one conformer counts, so entropies and free energies of floppy molecules are rough. All the methods share these terms, and the spin–orbit shift.", "charges_and_bond_orders": "Intrinsic charges and spin populations come from the DFT code's own form of intrinsic atomic orbitals, and bond orders are Wiberg–Mayer indices in similar orbitals.", "spin_orbit_coupling": "Only degenerate radicals' first-order lowering is counted, from their PBE0 orbitals, or for a free atom from the DFT code's built-in PBE atom."}, "check_against_measurements": "This reaction counts as unchecked, as the check had too few cases like it. On 30 measured exchange enthalpies (nearly all the mean, per ligand, of replacing all of a centre's halides, methyls or hydrides with HF or water), ωB97M-V is off by a mean of 5 kJ/mol (11%), and passes the marks that were set beforehand.", "check_of_the_search": "Of 139 random reactions that were searched again, with 2.5 times the effort and other random starts, 0 of 263 species and 2 of 32 saddles came out over 4 kJ/mol lower. The largest fall in a barrier was 41 kJ/mol (13%). The reaction enthalpies moved by a mean of 0.1 kJ/mol (0.04%). That leaves out 1 whose repeat hadn't ended.", "products_less_reactants": {"enthalpy_at_298_K_kJ_per_mol": {"ωB97M-V": -29.7, "PBE0-D3(BJ)": -29.8, "r²SCAN-D4": -34.9, "ωB97M(2)": -29.2, "CCSD(T)": -28.7}, "agreement": "The 5 values agree on its sign. They span 6 kJ/mol, or 21% of ωB97M-V's.", "its_parts_kJ_per_mol": {"ωB97M-V electronic energy": -32.3, "spin–orbit shift": 0.0, "PBE0-D3(BJ) zero-point energy": 6.8, "heating to 298 K": -4.1}, "PBE0-D3(BJ)_entropy_at_298_K_J_per_mol_K": 60, "ωB97M-V_Gibbs_energy_at_1_bar_kJ_per_mol": {"298 K": -48, "500 K": -62, "700 K": -76}, "D3(BJ)_dispersion's_part_of_PBE0's_value_kJ_per_mol": 13.9}, "barrier": {"path": "One step, in the reactant's spin, in which one molecule of the co-reactant binds to the centre, and passes a hydrogen to the leaving ligand's donor atom. No other mechanism was searched, and one may be faster. Any complex of the two reactants isn't calculated here. Where a Lewis acid meets a base such as NH3 or H2O, the barrier from their complex can be higher by 100 kJ/mol or more.", "search": "It's the lowest found in 48 tries with the learned potential OrbMol-v2, refined in PBE0-D3(BJ). Only the potential's own saddle, which lies close by, was followed downhill to both sides.", "check_against_measurements": "This kind of step is unchecked, as the check had no such case. A check on 9 measured activation energies (of β-hydride elimination from alkyls of B, Al and Ga, and of the decay of SiH4, Si2H6 and GeH4) missed its marks, as only 5 gave a saddle in PBE0. With ωB97M-V added for such saddles, 9 of the same cases give one, and ωB97M-V is off by a mean of 10 kJ/mol (6.3%), and most on Si2H6, whose saddle lies under its products. Its changes between like molecules are 83% off, and too few are clear for a verdict.", "from_the_separate_reactants_to_the_saddle_without_tunnelling": {"enthalpy_at_298_K_kJ_per_mol": {"ωB97M-V": 48.1, "PBE0-D3(BJ)": 50.0, "r²SCAN-D4": 40.2, "ωB97M(2)": 54.9}, "agreement": "The 4 values agree on its sign. They span 15 kJ/mol, or 31% of ωB97M-V's.", "its_parts_kJ_per_mol": {"ωB97M-V electronic energy": 49.2, "spin–orbit shift": 0.0, "PBE0-D3(BJ) zero-point energy": 5.2, "heating to 298 K": -6.4}, "PBE0-D3(BJ)_entropy_at_298_K_J_per_mol_K": -149, "ωB97M-V_Gibbs_energy_at_1_bar_kJ_per_mol": {"298 K": 93, "500 K": 123, "700 K": 153}, "D3(BJ)_dispersion's_part_of_PBE0's_value_kJ_per_mol": -8.9}, "saddle_in_PBE0-D3(BJ)": {"imaginary_wavenumber_cm⁻¹": 446, "breaking": [{"bond": "F–H", "length_Å": 1.281, "order": 0.26}, {"bond": "Si–O", "length_Å": 1.763, "order": 0.53}], "forming": [{"bond": "O–H", "length_Å": 1.083, "order": 0.53}, {"bond": "Si–F", "length_Å": 2.083, "order": 0.24}], "moving_hydrogen's_intrinsic_charge_e": 0.42, "centre's_intrinsic_charge_e": 1.78, "atoms_Å": "Si 0.000 0.000 0.000; C 2.761 -2.171 1.063; C 1.252 -2.258 1.023; C 0.684 -3.060 2.174; O 0.711 -0.946 1.103; H 3.205 -3.168 1.024; H 3.086 -1.682 1.984; H 3.128 -1.597 0.212; H 0.954 -2.716 0.077; H -0.406 -3.096 2.117; H 1.064 -4.083 2.154; H 0.962 -2.605 3.127; C -2.916 -2.299 -0.702; C -1.709 -1.686 -1.379; C -1.959 -1.368 -2.837; O -1.390 -0.484 -0.692; H -3.198 -3.234 -1.190; H -3.765 -1.614 -0.749; H -2.703 -2.508 0.347; H -0.866 -2.378 -1.314; H -1.060 -0.950 -3.289; H -2.235 -2.270 -3.387; H -2.772 -0.644 -2.930; C -2.766 1.859 1.520; C -1.528 1.082 1.914; C -0.957 1.523 3.245; O -0.537 1.258 0.915; H -3.554 1.743 2.267; H -2.528 2.922 1.432; H -3.141 1.505 0.559; H -1.792 0.018 1.984; H -0.067 0.939 3.484; H -0.677 2.578 3.202; H -1.688 1.391 4.046; C 2.073 2.970 -1.931; C 0.783 2.397 -1.397; C -0.332 2.361 -2.415; O 1.069 1.060 -0.917; H 2.851 2.949 -1.168; H 1.918 4.004 -2.241; H 2.419 2.405 -2.800; H 0.460 2.935 -0.507; H -0.568 3.376 -2.738; H -1.232 1.915 -1.990; H -0.038 1.784 -3.295; F 1.019 -1.026 -1.499; H 1.300 0.223 -1.563"}}, "rates": {"method": "Transition-state theory for this one path, with no tunnelling or recrossing, for a free precursor molecule in 100 Pa of the co-reactant. It's capped where the step or its reverse would outrun the collisions of hard spheres 5 Å across. Where the two bind by over about 90 kJ/mol, most of the precursor can be held as their complex, and reacts more slowly than this. It's the forward rate alone, in the high-pressure limit, so a small molecule at a reactor's pressure can be far slower, and a surface far faster. The rates aren't checked against measurements, and an error of 10 kJ/mol changes one 8-fold at 300 °C. The methods share their entropies, whose error can be tenfold too, and isn't in the spread.", "200 °C": {"log10_of_the_rate_per_s": {"ωB97M-V": -3.1, "PBE0-D3(BJ)": -3.3, "r²SCAN-D4": -2.2, "ωB97M(2)": -3.9}, "spread_across_methods_in_powers_of_ten": 1.6, "in_ωB97M-V": {"set_by": "the saddle", "ΔH_kJ_per_mol": 47, "log10_of_the_prefactor_of_exp(−ΔH/RT)_per_s": 2.1}}, "300 °C": {"log10_of_the_rate_per_s": {"ωB97M-V": -2.1, "PBE0-D3(BJ)": -2.3, "r²SCAN-D4": -1.4, "ωB97M(2)": -2.7}, "spread_across_methods_in_powers_of_ten": 1.3, "in_ωB97M-V": {"set_by": "the saddle", "ΔH_kJ_per_mol": 47, "log10_of_the_prefactor_of_exp(−ΔH/RT)_per_s": 2.1}}, "400 °C": {"log10_of_the_rate_per_s": {"ωB97M-V": -1.4, "PBE0-D3(BJ)": -1.5, "r²SCAN-D4": -0.8, "ωB97M(2)": -1.9}, "spread_across_methods_in_powers_of_ten": 1.1, "in_ωB97M-V": {"set_by": "the saddle", "ΔH_kJ_per_mol": 47, "log10_of_the_prefactor_of_exp(−ΔH/RT)_per_s": 2.2}}}, "species": [{"species": "Si(OiPr)4", "name": "tetraisopropoxysilane", "formula": "C12H28O4Si", "spin": "singlet", "starts_relaxed": {"by the learned potential": 48, "by DFT, until clearly higher": 2}, "in_PBE0-D3(BJ)": {"bonds_to_the_centre": [{"ligand": "OiPr", "count": 4, "distances_Å": {"Si–O": 1.626}, "bond_order": 0.77, "relaxed_force_constant_N_per_m": 497, "ligand's_intrinsic_charge_e": -0.45}], "angles_degrees": {"O–Si–O": [108, 113]}, "centre's_charge_e": {"intrinsic": 1.8, "Bader": 3.27}, "dipole_moment_D": 0.0, "highest_filled_level_eV": -7.96, "orbital_gap_eV": 7.76, "zero_point_energy_kJ_per_mol": 1042.8, "entropy_at_298_K_J_per_mol_K": 653, "strongest_harmonic_infrared_bands_[cm⁻¹,km/mol]": [[1073, 437], [1084, 650], [1152, 444], [1200, 157], [1411, 164]], "atoms_Å": "Si 0.000 0.000 0.000; C -0.275 -3.445 0.808; C -0.420 -2.140 1.561; C -1.358 -2.247 2.743; O -0.934 -1.145 0.678; H 0.123 -4.225 1.461; H 0.401 -3.320 -0.038; H -1.248 -3.770 0.433; H 0.569 -1.827 1.920; H -1.001 -2.995 3.453; H -1.438 -1.289 3.259; H -2.355 -2.538 2.404; C -1.536 1.071 -3.303; C -1.724 0.263 -2.038; C -3.168 0.205 -1.589; O -0.937 0.862 -1.011; H -0.485 1.092 -3.594; H -1.867 2.099 -3.142; H -2.115 0.645 -4.124; H -1.366 -0.760 -2.215; H -3.541 1.213 -1.398; H -3.254 -0.379 -0.672; H -3.792 -0.256 -2.357; C 2.548 -0.691 -2.728; C 2.298 -0.048 -1.382; C 3.516 -0.074 -0.484; O 1.233 -0.751 -0.747; H 3.354 -0.180 -3.257; H 2.830 -1.738 -2.595; H 1.650 -0.654 -3.345; H 1.997 0.996 -1.539; H 3.827 -1.106 -0.307; H 4.347 0.464 -0.945; H 3.288 0.391 0.475; C -0.068 3.317 1.267; C -0.155 1.927 1.860; C 0.339 1.866 3.288; O 0.638 1.034 1.079; H 0.968 3.662 1.276; H -0.426 3.311 0.237; H -0.673 4.020 1.843; H -1.202 1.595 1.832; H -0.245 2.530 3.927; H 1.386 2.173 3.334; H 0.263 0.851 3.679"}}, {"species": "HF", "name": "hydrogen fluoride", "formula": "HF", "smiles": "F", "spin": "singlet"}, {"species": "SiF(OiPr)3", "name": "fluorotriisopropoxysilane", "formula": "C9H21FO3Si", "spin": "singlet", "starts_relaxed": {"by the learned potential": 48, "by DFT, until clearly higher": 2}, "in_PBE0-D3(BJ)": {"bonds_to_the_centre": [{"ligand": "F", "count": 1, "distances_Å": {"Si–F": 1.589}, "bond_order": 0.65, "relaxed_force_constant_N_per_m": 530, "ligand's_intrinsic_charge_e": -0.56}, {"ligand": "OiPr", "count": 2, "distances_Å": {"Si–O": 1.613}, "bond_order": 0.8, "relaxed_force_constant_N_per_m": 528, "ligand's_intrinsic_charge_e": -0.44}, {"ligand": "OiPr", "count": 1, "distances_Å": {"Si–O": 1.623}, "bond_order": 0.78, "relaxed_force_constant_N_per_m": 503, "ligand's_intrinsic_charge_e": -0.45}], "angles_degrees": {"F–Si–O": [105, 109, 111], "O–Si–O": [108, 110, 114]}, "centre's_charge_e": {"intrinsic": 1.88, "Bader": 3.29}, "dipole_moment_D": 2.26, "highest_filled_level_eV": -8.24, "orbital_gap_eV": 7.99, "zero_point_energy_kJ_per_mol": 790.4, "entropy_at_298_K_J_per_mol_K": 583, "strongest_harmonic_infrared_bands_[cm⁻¹,km/mol]": [[1090, 341], [1100, 403], [1149, 333], [1202, 127], [3138, 136]], "atoms_Å": "Si 0.000 0.000 0.000; F 1.465 0.353 0.505; C -2.979 0.861 1.710; C -1.551 0.594 2.128; C -1.443 0.040 3.531; O -0.974 -0.360 1.234; H -3.559 -0.064 1.746; H -3.010 1.255 0.693; H -3.446 1.587 2.378; H -0.982 1.530 2.069; H -1.863 0.742 4.253; H -0.401 -0.147 3.792; H -1.991 -0.902 3.604; C -1.030 2.149 -2.942; C 0.015 1.932 -1.871; C 0.652 3.223 -1.405; O -0.616 1.295 -0.760; H -0.591 2.630 -3.817; H -1.830 2.786 -2.559; H -1.467 1.199 -3.252; H 0.797 1.271 -2.268; H 1.145 3.730 -2.237; H -0.110 3.889 -0.996; H 1.395 3.027 -0.631; C -1.257 -3.189 -0.872; C -0.900 -1.923 -1.620; C -0.494 -2.183 -3.053; O 0.194 -1.283 -0.961; H -2.097 -3.694 -1.351; H -0.402 -3.869 -0.860; H -1.530 -2.957 0.158; H -1.768 -1.250 -1.614; H -0.247 -1.249 -3.560; H 0.385 -2.831 -3.080; H -1.303 -2.671 -3.600"}}, {"species": "iPrOH", "name": "isopropanol", "formula": "C3H8O", "smiles": "CC(C)O", "spin": "singlet"}], "run_times": ["search over shapes, conformers and spins, with the learned potential OrbMol-v2, 4 runs (2 to 45 atoms): 10 to 447 s each on 4 vCPUs (AMD EPYC).", "PBE0-D3(BJ) relaxations and vibrations, in the DFT code, 2 runs (35 to 45 atoms): 188 to 431 s each on 16 vCPUs (AMD EPYC).", "single points in four functionals, with PBE0's charges and bond orders, in the DFT code, 3 runs (35 to 47 atoms): 155 to 497 s each on 16 vCPUs (AMD EPYC).", "PBE0-D3(BJ) relaxations and vibrations, in the DFT code, 2 runs (2 to 12 atoms): 4 to 21 s each on 4 vCPUs (AMD EPYC).", "single points in four functionals, with PBE0's charges and bond orders, in the DFT code, 2 runs (2 to 12 atoms): 9 to 40 s each on 4 vCPUs (AMD EPYC).", "CCSD(T) in a triple-zeta basis, and MP2 in a quadruple-zeta one, in the DFT code, 2 runs (35 to 45 atoms): 63 to 180 s each on one H200.", "CCSD(T) in a triple-zeta basis, and MP2 in a quadruple-zeta one, in the DFT code (2 atoms): 3 s on 4 vCPUs (AMD EPYC).", "CCSD(T) in a triple-zeta basis, and MP2 in a quadruple-zeta one, in the DFT code (12 atoms): 17 s on 8 vCPUs (AMD EPYC).", "search for the saddle point, with the learned potential OrbMol-v2 (47 atoms): 3,191 s on 4 vCPUs (AMD EPYC).", "PBE0-D3(BJ) saddle search and vibrations, in the DFT code (47 atoms): 489 s on 16 vCPUs (AMD EPYC)."]}